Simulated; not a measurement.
{"formula": "Rb2CaCdSb2", "space_group": "Ibam", "property": "effective masses", "method": {"name": "r²SCAN+rVV10 without spin–orbit coupling or phonons, as the bare bands' conductivity masses, averaged over each edge's carriers at 300 K", "program": "The DFT code and BoltzTraP2 26.3.1", "known_error": "In our tests against HSE06 with spin–orbit coupling, r²SCAN's mean masses were 8% off for the electrons of 12 semiconductors and 13% off for the holes of nine, which were mostly too light."}, "notes": ["A carrier's mass is the harmonic mean over directions.", "The distance to the next band is the least at one k-point, among the states within 0.1 eV of the edge.", "Spin–orbit coupling on its heavy atoms can change the masses markedly.", "Coordinates of k are in the reciprocal axes of the conventional cell.", "The remaining notes are on the crystal's structure and ground state.", "The gap in r²SCAN+rVV10 is typically 20 to 30% too narrow, by our tests.", "With spin–orbit coupling a gap in r²SCAN+rVV10 is usually too narrow, so it needn't be nearer the real one than the gap without."], "values": {"electron_mass_mₑ": 0.71, "electron_masses_by_direction_mₑ": {"along a": 0.33, "along c": 0.89, "along b": 18}, "electron_density_of_states_mass_mₑ": 1.5, "effective_density_of_conduction_states_at_300_K_per_cm3": 4.8e+19, "conduction_bottom_at": "Γ", "distance_to_the_next_conduction_band_eV": 0.1, "hole_mass_mₑ": 1.7, "hole_masses_by_direction_mₑ": {"along a": 1.1, "along c": 1.3, "along b": 6.3}, "hole_density_of_states_mass_mₑ": 3.5, "effective_density_of_valence_states_at_300_K_per_cm3": 1.6e+20, "valence_top_at": "near k = (0.43, 0, 0)", "distance_to_the_next_valence_band_eV": 0.01}, "structure": {"cell": {"a": 7.166, "b": 16.825, "c": 7.303}, "sites": [["Rb", "8j", 0.2361, 0.3231, 0], ["Ca", "4a", 0, 0, 0.25], ["Cd", "4b", 0.5, 0, 0.25], ["Sb", "8j", 0.2358, 0.5988, 0]], "relaxed_in": "r²SCAN+rVV10", "starting_structure": "a calculated one from the Alexandria database"}, "ground_state": {"method": "r²SCAN+rVV10", "program": "dft", "energy_above_hull_meV_per_atom": 0, "magnetic_order": "none"}, "run_times": {"this_property": ["r²SCAN+rVV10 single point with band energies, 6 runs (12 atoms, 24 k-points): from 6 s (bands at 26 k-points) to 70 s (bands at 320 k-points) on 16 vCPUs, summing to 3.5 min.", "BoltzTraP2, band interpolation and Boltzmann transport (12 atoms, 6 bands, 670 irreducible k-points): 24 s on 4 vCPUs (Intel Xeon).", "Together these used 58 vCPU-minutes."]}}